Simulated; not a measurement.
{"conductor": "TiSi2 (C54)", "space_group": "Fddd", "boundary": "(101) twin boundary", "disorientation_deg": 59, "guest": "Si in place of Ti", "series": ["The resistance that guests add to the (101) twin boundary of TiSi2 (C54)", "The resistance that Si adds to conductors' grain boundaries"], "method": "Landauer transmission at zero bias between two semi-infinite perfect crystals, from plane-wave PAW DFT in our DFT code, in r²SCAN, PBEsol and LAK (the meta-GGA of Lebeda, Aschebrock and Kümmel), all on one structure. The junction's potential comes from a slab of 138 atoms, with about 15 Å or more of each crystal, k-points that span 38 Å or more, a Gaussian smearing of 0.1 eV and no search for lower electronic states. Each crystal's potential comes from a bulk run of its own. The plane waves fade out smoothly around 360 eV in r²SCAN, 330 eV in PBEsol and 570 eV in LAK. The conductance per area, G, is averaged over the electrons' energies at 300 K, with the atoms at rest, and is summed over 822 inequivalent k-points in r²SCAN, which the program refined. With G₁ and G₂ the perfect crystals' ballistic conductances, the specific resistance is 1/G − (1/G₁ + 1/G₂)/2, a formula that takes the arriving electrons' directions to be randomised. 1 fΩ m² is 10⁻¹⁵ Ω m². Those sizes and methods are of the cell with 2.49 guests per nm². The clean boundary has the same cutoffs, in its own repeat.", "structure_found_by": "The clean boundary is flat, ordered and at 0 K. 928 trials on interatomic potentials, ranked by the learned potential PET-MAD, proposed its forms, at the crystal's own composition. r²SCAN relaxed the best in a periodic bicrystal, whose boundaries are about 14 Å apart, and this is the lowest that ended soundly, or the simplest that ties with it. It was then set between two perfect crystals at r²SCAN's lattice, which were held at the offset of that bicrystal's grains, and r²SCAN relaxed the 19 Å between them again, in a slab with about 7 Å or more of each. At 1.24 guests per nm², a learned potential proposed the guest's sites, r²SCAN relaxed 5 of them, and the lowest sound one was taken. Each denser cell starts from that site in a smaller repeat, with no new search, so it needn't be the lowest form at its coverage, and whether it would form wasn't calculated. Every cell was relaxed as a bicrystal with guests at one of its two boundaries, whose grains could part and slide, and then between perfect crystals as the clean one was. The guests are an ordered array, and not a random one. The dilute guest had no moment over 0.1 μB, so no cell has spin.", "tests": "On 15 ordered grain boundaries in 11 conductors, 25 Å of each crystal in the slab changed the resistance by at most 0.5%. Relaxing a region about 10 Å thicker around each of those boundaries changed its resistance by at most 2%. As a second code, SIESTA with TBtrans repeated 200 of our smaller ordered boundaries in PBEsol, on the same structures and by the same formula. Of those, 95 had a guest, and 183 were drawn at random. It gave no result on 2 more. Our DFT code's whole resistance differed from SIESTA's by a median 1.3%, and by at most 20%. In seven null tests, in which the guest was the host's own atom in a shaken supercell, the resistance came within 1.5% of the clean boundary's, and our margin for a real change is twice that. Without the refined run, what the guests add in the main method moved by a median 0.2% of the clean boundary's resistance, and by at most 3%, in 51 cells of 19 cases. A null test at copper's coherent twin was then 3.6% off, so without that run the margin is 7% at a boundary that reflects under a tenth.", "lab_check": "We found no usable measurement of what a known amount of an impurity adds to a boundary's resistance. On elemental metals' clean boundaries this method missed its lab check, as in earlier studies, since real polycrystals resisted up to several times as much.", "the_dilute_site": {"about": "In r²SCAN, PBEsol and RPBE, on r²SCAN's structures, scaled to each method's lattice, at a fixed length and at 0 K. A negative energy favours the boundary over the guest's lowest such site in the bulk. In 20 tests, twice the area moved such an energy by about 0.04 eV on average (3 to 6% of the mean size), and by 0.2 eV at most. The lab check above isn't of these energies.", "sort": "in place of Ti", "distance_from_the_boundary's_plane_A": 2.31}, "by_coverage": [{"guests_per_nm2": 1.24, "guests'_spacing_along_their_rows_and_between_those_A": [9.6, 8.4], "doubts": ["Some of these results are doubtful; see the notes after them."], "results": {"r²SCAN": {"specific_resistance_fOhm_m2": 1.29, "conductance_per_fOhm_m2": 0.3517, "perfect_crystal's_ballistic_conductance_per_fOhm_m2": 0.643, "percent_of_channels_reflected": 45.3, "program's_estimate_of_the_k_sum's_error_in_the_conductance_percent": 0.8}, "PBEsol": {"specific_resistance_fOhm_m2": 1.28, "conductance_per_fOhm_m2": 0.3527, "perfect_crystal's_ballistic_conductance_per_fOhm_m2": 0.643, "percent_of_channels_reflected": 45.1, "program's_estimate_of_the_k_sum's_error_in_the_conductance_percent": 0.7}, "LAK": {"specific_resistance_fOhm_m2": 1.26, "conductance_per_fOhm_m2": 0.3561, "perfect_crystal's_ballistic_conductance_per_fOhm_m2": 0.647, "percent_of_channels_reflected": 45.0, "program's_estimate_of_the_k_sum's_error_in_the_conductance_percent": 0.9}}, "clean_boundary's_specific_resistance_fOhm_m2": {"r²SCAN": 0.982, "PBEsol": 0.97, "LAK": 0.965}, "added_resistance_fOhm_m2": {"r²SCAN": 0.306, "PBEsol": 0.309, "LAK": 0.298}, "added_as_percent_of_the_clean": {"r²SCAN": 31, "PBEsol": 32, "LAK": 31}, "agreement": "All 3 methods with a value have it raise the resistance, by 31% to 32%.", "in_r²SCAN": {"guest's_neighbours_within_1.25_times_its_shortest_bonds_A": {"Si": [2.43, 2.49, 2.52, 2.52, 2.54, 2.77, 2.89, 2.91], "Ti": [2.68, 3.05]}, "widening_over_the_clean_boundary_A": -0.02, "grains'_slide_from_the_start_A": 0.05, "largest_change_in_a_distance_under_3.5_A_from_the_start_A": 0.03, "guest's_Bader_charge_e": -0.12}, "notes_on_the_results": {"doubts": ["In r²SCAN and PBEsol and LAK this cell or the clean one lacks the second, refined self-consistent run, so their difference is less sure."]}}, {"guests_per_nm2": 2.49, "guests'_spacing_along_their_rows_and_between_those_A": [4.9, 8.2], "doubts": ["Some of these results are doubtful; see the notes after them."], "results": {"r²SCAN": {"specific_resistance_fOhm_m2": 1.33, "conductance_per_fOhm_m2": 0.3468, "perfect_crystal's_ballistic_conductance_per_fOhm_m2": 0.644, "percent_of_channels_reflected": 46.1, "program's_estimate_of_the_k_sum's_error_in_the_conductance_percent": 0.7}, "PBEsol": {"specific_resistance_fOhm_m2": 1.32, "conductance_per_fOhm_m2": 0.3474, "perfect_crystal's_ballistic_conductance_per_fOhm_m2": 0.643, "percent_of_channels_reflected": 46.0, "program's_estimate_of_the_k_sum's_error_in_the_conductance_percent": 0.6}, "LAK": {"specific_resistance_fOhm_m2": 1.32, "conductance_per_fOhm_m2": 0.3486, "perfect_crystal's_ballistic_conductance_per_fOhm_m2": 0.647, "percent_of_channels_reflected": 46.1, "program's_estimate_of_the_k_sum's_error_in_the_conductance_percent": 0.8}}, "clean_boundary's_specific_resistance_fOhm_m2": {"r²SCAN": 0.982, "PBEsol": 0.97, "LAK": 0.965}, "added_resistance_fOhm_m2": {"r²SCAN": 0.348, "PBEsol": 0.354, "LAK": 0.359}, "added_as_percent_of_the_clean": {"r²SCAN": 35, "PBEsol": 37, "LAK": 37}, "agreement": "All 3 methods with a value have it raise the resistance, by 35% to 37%.", "in_r²SCAN": {"guest's_neighbours_within_1.25_times_its_shortest_bonds_A": {"Si": [2.44, 2.45, 2.47, 2.5, 2.52, 2.7, 2.94, 2.96], "Ti": [2.63, 2.87]}, "widening_over_the_clean_boundary_A": -0.03, "grains'_slide_from_the_start_A": 0.19, "largest_change_in_a_distance_under_3.5_A_from_the_start_A": 0.22, "guest's_Bader_charge_e": -0.22}, "notes_on_the_results": {"doubts": ["In r²SCAN and PBEsol and LAK this cell or the clean one lacks the second, refined self-consistent run, so their difference is less sure."]}}], "the_boundary": {"about": "In r²SCAN, for the clean boundary in the periodic bicrystal. A bond joins unlike atoms within 3.47 Å. An atom is disturbed if its neighbours lie, as a root mean square, over a tenth of the shortest bond from their places in either grain.", "lattice_constants_A": [4.779, 8.228, 8.521], "energy_J_m2": 0.306, "excess_volume_A3_per_A2": -0.12, "repeat's_area_A2": 40.2, "the_boundary's_plane_is": "a mirror", "disturbed_atoms_per_nm2": 14.9, "net_bonds_missing_per_nm2": 0.0, "shortest_distances_A": {"bicrystal": {"Si–Si": 2.5, "Si–Ti": 2.52, "Ti–Ti": 3.14}, "bulk": {"Si–Si": 2.52, "Si–Ti": 2.55, "Ti–Ti": 3.19}}}, "structure_at_2.49_guests_per_nm2": {"guest's_place_among_the_atoms_between_counted_from_0": 18, "repeat_in_the_plane_A": [[8.228, 0.0, 0.0], [0.0, 4.885, 0.0]], "lower_crystal": {"fills_the_heights_below_A": 5.146, "vectors_A": [[0.0, 4.885, 0.0], [-8.228, 0.0, 0.0], [4.114, -1.1688, 2.0841]], "atoms_A": [["Ti", 13.377, 5.635, 12.441], ["Ti", 11.32, 4.361, 10.357], ["Si", 7.926, 3.087, 8.272], ["Si", 10.6, 3.087, 8.272], ["Si", 8.543, 4.361, 10.357], ["Si", 14.097, 4.361, 10.357]]}, "atoms_between_A": [["Ti", 1.032, 4.251, 6.183], ["Ti", 3.099, 1.812, 6.184], ["Si", 0.324, 1.806, 6.16], ["Si", 5.864, 1.823, 6.191], ["Si", 3.818, 4.255, 6.175], ["Si", 6.482, 4.271, 6.189], ["Si", 7.907, 3.079, 8.22], ["Si", 1.776, 0.675, 8.233], ["Si", 2.363, 3.107, 8.249], ["Si", 4.426, 0.643, 8.266], ["Ti", 5.148, 3.088, 8.299], ["Ti", 7.189, 0.646, 8.313], ["Si", 0.404, 4.392, 10.177], ["Ti", 1.01, 1.926, 10.325], ["Ti", 3.095, 4.36, 10.335], ["Si", 3.798, 1.911, 10.344], ["Si", 5.818, 4.411, 10.352], ["Si", 6.4, 1.935, 10.413], ["Si", 7.773, 3.122, 12.156], ["Si", 1.972, 3.149, 12.359], ["Si", 2.236, 0.704, 12.371], ["Si", 7.666, 0.673, 12.431], ["Ti", 5.018, 0.733, 12.484], ["Si", 4.44, 3.183, 12.523], ["Si", 6.389, 4.505, 14.348], ["Ti", 0.859, 4.402, 14.365], ["Ti", 2.92, 1.982, 14.444], ["Si", 5.703, 2.142, 14.462], ["Si", 3.538, 4.432, 14.477], ["Si", 0.238, 1.96, 14.488], ["Ti", 7.01, 3.147, 16.397], ["Ti", 4.966, 0.699, 16.434], ["Si", 4.252, 3.142, 16.482], ["Si", 7.741, 0.69, 16.492], ["Si", 1.587, 3.166, 16.491], ["Si", 2.176, 0.718, 16.505], ["Si", 6.292, 1.886, 18.534], ["Si", 5.693, 4.328, 18.54], ["Ti", 2.911, 4.307, 18.551], ["Ti", 0.852, 1.864, 18.553], ["Si", 3.635, 1.862, 18.566], ["Si", 0.135, 4.302, 18.575], ["Ti", 7.024, 0.596, 20.616], ["Ti", 4.97, 3.037, 20.617], ["Si", 4.249, 0.593, 20.637], ["Si", 2.189, 3.033, 20.633], ["Si", 7.741, 3.034, 20.643], ["Si", 1.577, 0.593, 20.636], ["Ti", 2.917, 1.759, 22.713], ["Ti", 0.852, 4.199, 22.714], ["Si", 3.628, 4.2, 22.717], ["Si", 6.309, 4.21, 22.709], ["Si", 0.142, 1.757, 22.717], ["Si", 5.687, 1.766, 22.708]], "upper_crystal": {"fills_the_heights_above_A": 23.751, "vectors_A": [[0.0, -4.885, 0.0], [8.228, 0.0, 0.0], [-4.114, 1.1688, 2.0841]], "atoms_A": [["Ti", -1.2, -1.956, 24.793], ["Ti", 0.857, -0.682, 22.709], ["Si", 4.251, 0.592, 20.625], ["Si", 1.576, 0.592, 20.625], ["Si", 3.633, -0.682, 22.709], ["Si", -1.92, -0.682, 22.709]]}}, "run_times": ["r²SCAN relaxation between two leads, in our DFT code (90 atoms): 9 s on one H200.", "r²SCAN relaxation of a bicrystal and its third vector, in our DFT code, 2 runs (84 to 168 atoms): 17 to 18 s each on one H100.", "r²SCAN relaxation of a bicrystal and its third vector, in our DFT code, 2 runs (84 to 168 atoms): 26 to 53 s each on 32 vCPUs (AMD EPYC).", "r²SCAN relaxation between two leads, in our DFT code, 2 runs (90 to 180 atoms): 91 to 160 s each on 32 vCPUs (AMD EPYC 9755, Intel Xeon).", "r²SCAN transmission in our DFT code, 3 runs (138 to 276 atoms): 451 to 3,505 s each on 32 vCPUs (AMD EPYC, AMD EPYC 9755).", "PBEsol transmission in our DFT code, 3 runs (138 to 276 atoms): 385 to 2,067 s each on 32 vCPUs (AMD EPYC, Intel Xeon).", "LAK transmission in our DFT code, 2 runs (138 to 276 atoms): 2,864 to 19,408 s each on 32 vCPUs (Intel Xeon).", "LAK transmission in our DFT code (138 atoms): 87 s on one H100."]}